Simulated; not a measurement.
{"material": "amorphous Ni₅₅Zr₂₆N₁₀W₉", "nominal_atomic_percent": {"N": 10.0, "Ni": 55.0, "W": 9.0, "Zr": 26.0}, "how_its_cells_were_made": "The learned potential PET-MAD-S 1.6 cooled 6 melts of about 100 atoms (starting temperature 3500 to 4200 K) at 77 to 92 K/ps, with its pressure corrected to DFT's, to 45% of their starting temperature, and then to 300 K in a few ps. VASP, in r²SCAN at one k-point, without spin, then relaxed each glass's atoms and volume at 0 K. Springs keep nitrogen atoms from pairing while a cell is hot, so a real melt might lose that nitrogen as gas. So fast a quench leaves more disorder than a real glass has, and the composition may really crystallise or unmix.", "cell": "Number 6 of 6. One cell's values scatter about the glass's.", "atoms_in_the_cell": {"N": 10, "Ni": 55, "W": 9, "Zr": 26}, "structure": {"method": "A learned potential's quench, relaxed in r²SCAN by VASP.", "cubic_cell_side_angstrom": 11.107, "positions_angstrom": {"N": [[1.92, 5.03, 8.83], [1.43, 7.76, 7.41], [10.37, 4.47, 10.26], [0.84, 2.89, 6.86], [10.52, 7.86, 1.26], [6.59, 3.46, 8.12], [0.94, 3.07, 3.93], [0.17, 5.82, 5.62], [9.45, 3.68, 7.74], [0.41, 5.02, 1.73]], "Ni": [[8.78, 0.29, 6.81], [11.02, 9.0, 4.39], [5.49, 7.82, 9.27], [6.43, 0.59, 8.23], [1.89, 11.09, 8.6], [7.05, 8.4, 3.2], [9.37, 8.07, 2.75], [4.01, 8.07, 5.53], [3.57, 3.16, 10.96], [1.67, 1.79, 10.28], [7.59, 2.54, 5.02], [2.99, 10.46, 2.46], [10.93, 10.7, 6.16], [7.92, 10.11, 1.81], [0.8, 7.57, 11.03], [1.33, 10.86, 4.25], [8.11, 1.43, 3.05], [5.86, 5.18, 8.04], [5.34, 1.72, 4.04], [3.83, 5.09, 1.52], [11.07, 11.02, 10.31], [2.12, 10.25, 11.01], [0.77, 0.96, 1.25], [8.09, 3.15, 1.18], [6.17, 9.14, 5.32], [1.84, 1.23, 6.38], [10.3, 10.01, 8.28], [6.37, 0.43, 5.88], [5.51, 6.6, 2.13], [5.79, 6.78, 4.44], [8.22, 6.46, 7.61], [10.63, 2.71, 10.74], [1.84, 6.97, 5.62], [10.26, 0.25, 3.02], [5.2, 3.12, 9.23], [6.85, 5.03, 5.58], [3.59, 9.27, 9.33], [4.21, 5.58, 5.99], [4.05, 0.83, 7.09], [9.92, 7.5, 9.03], [8.04, 7.47, 5.35], [6.95, 1.68, 10.35], [2.27, 8.5, 3.7], [6.29, 10.77, 3.6], [8.6, 0.35, 9.27], [8.76, 3.94, 3.5], [5.84, 3.4, 0.45], [3.96, 4.0, 4.17], [1.95, 4.37, 2.8], [4.1, 2.84, 2.09], [7.71, 6.95, 9.98], [7.32, 5.47, 0.92], [4.11, 10.62, 4.86], [3.16, 1.07, 0.95], [4.53, 9.98, 0.61]], "W": [[6.51, 10.12, 10.19], [7.93, 6.19, 3.2], [5.02, 9.74, 7.4], [8.01, 2.45, 7.28], [5.96, 7.22, 6.86], [3.47, 6.38, 3.64], [1.09, 8.8, 9.08], [6.56, 8.2, 0.73], [4.7, 8.9, 3.13]], "Zr": [[10.5, 7.81, 6.5], [8.6, 10.15, 4.58], [10.73, 3.09, 2.26], [9.83, 5.91, 0.65], [9.33, 9.02, 10.91], [9.08, 0.88, 0.64], [0.27, 6.47, 3.4], [10.95, 5.11, 8.42], [2.17, 9.63, 6.38], [3.1, 6.65, 8.17], [2.6, 3.1, 8.32], [5.25, 5.58, 10.54], [10.65, 1.84, 5.06], [6.18, 3.98, 3.03], [10.8, 1.66, 8.26], [9.34, 4.9, 5.78], [5.89, 0.92, 1.49], [1.64, 4.83, 11.03], [1.69, 4.29, 5.5], [0.64, 9.52, 1.9], [4.16, 0.73, 9.74], [3.32, 7.8, 0.54], [5.2, 3.02, 6.33], [2.64, 1.71, 3.72], [8.16, 4.18, 9.63], [7.87, 9.17, 7.86]]}}, "density": {"method": "The volume that VASP's r²SCAN gave after the learned potential's quench.", "known_error": "Against 31 measured amorphous metals it was 3% high on average, and its root-mean-square error in a change was 9%.", "g_per_cm3": 8.96}, "resistivity": {"method": "Calculated by the Kubo–Greenwood formula, in r²SCAN without spin, by our plane-wave PAW DFT code, at 500 eV on a shifted 3×3×3 mesh. The formula's delta function is broadened to a half-width of 0.1 eV at 1/e of its height. The conductivity is averaged over the axes. The structure is VASP's relaxed one, with no thermal motion, so the temperature enters only by the Fermi function. Spin–orbit coupling, localisation beyond the cell, and a real sample's impurities, voids and surfaces are left out.", "known_error": "It narrowly missed our bar on 93 measured amorphous metals with under 40% of Mn, Fe and Co. It was about 10% low on average, and the root-mean-square error of the logarithm was 26% (32% among films), against 53% for one constant. By a split made afterwards, the 71 that are based on transition metals give 21% against 28%, with 83% of clearly different pairs in the right order, where our bar is 85%. All ten that measure over 300 µΩ cm came out at 0.4 to 0.7 of that. Only one of the 93 held nitrogen, and none was a boride or phosphide of an early transition metal.", "cautions": ["Some of these results are doubtful; see the notes after them."], "at_300_k_microohm_cm": 211.0, "at_other_broadenings_microohm_cm": {"0.05 eV": 215.0, "0.2 eV": 199.0, "0.4 eV": 186.0}, "notes_on_the_results": {"cautions": ["In this cell, the program found no broadening at which the conductivity is level at 300 K.", "The ten checked alloys that were calculated at over 200 µΩ cm came out at 0.5 to 1.4 of their measured values, and mostly too low."]}}, "density_of_states": {"method": "Our sums over the same levels, in r²SCAN without spin, by our plane-wave PAW DFT code, each broadened by exp(−x²/s²) with s = 0.15 eV, and counting both spins.", "known_error": "It wasn't checked against measurements. A measured Sommerfeld coefficient is larger than the bare one, by the electrons' coupling to vibrations and spins.", "at_the_fermi_level_per_ev_and_atom": 0.68}, "run_times": ["r²SCAN ground state and Kubo–Greenwood sums in our DFT code (100 atoms): 268 s on 16 vCPUs (AMD EPYC)."]}